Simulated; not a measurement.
{"step": "NbBr5* → NbBr4* + Br*", "covered_by": "I*, 8 in the cell, or 5.2 a nm²", "face": "NbSi₂(10-12)", "about": "Part of a network of reactions for the thermal atomic layer deposition of NbSi2 on itself. The slab was cut from the crystal at rev-vdW-DF2's lattice (a = 4.810, c = 6.607 Å), and is 7.6 Å thick, with its lowest 52% of atoms held and Si outermost. In rev-vdW-DF2 it had the lowest surface energy, by only 1 to 3%, of 24 endings of 6 low-index faces that aren't polar, each in its smallest cell, at chemical potentials midway between those of the film's equilibria with its two neighbouring solids. In rev-vdW-DF2's tests of this slab with Cl, CO and an adatom, a finer k-mesh than the energies' moved an energy of adsorption by up to 0.006 eV (0.5%), a wider cell (where the site was the same) by 0.01 eV (1.0%), and more held layers by 0.03 eV (2.5%), where the percentages are of those energies' mean size.", "method": "Plane-wave PAW DFT in our DFT code. rev-vdW-DF2 made the structures and vibrations, from starts that learned potentials proposed, and r²SCAN+rVV10, optB88-vdW and RPBE are single points on those structures. optB88-vdW is close kin to rev-vdW-DF2, so their agreement shows little. RPBE has no dispersion, so it binds large fragments too weakly, to the slab and to each other. A star marks what is adsorbed. Energies are electronic, with no zero-point energy unless they say so. PET-MAD ran with D3 dispersion. The slab is Nb27Si60, with its lowest 45 atoms held, in a cell of 1.53 nm² by 27.5 Å, with a dipole correction. Its k-mesh is 2×2 shifted for structures and 3×3 shifted for energies, which are extrapolated from a Gaussian smearing of 0.2 eV. Each energy had a search for lower electronic states. rev-vdW-DF2's also tested for a magnet, and the other methods have spin only where it found one. In a bond or a structure the slab's atoms are marked (s) and the layer's (l), and z is from the slab's highest atom under the layer alone. Atoms count as bonded within 1.22 times the sum of their covalent radii plus 0.1 Å, and hollows of different stacking aren't told apart. Wavenumbers are with the slab held still, so by the reduced mass the stretch of a bond to one of its atoms is too low, by up to about half where that atom is much the lighter. The layer is held still too, so the stretch of a heavy atom's bond to one of its light atoms can be several times too low. The layer's copies are spectators, and whatever the equation names is added to them. Every structure has that same count, which stay whole on the slab but are arranged anew, and its energy is taken against the layer alone, as its own search arranged it, which needn't be the lowest way. What is added can squeeze the spectators into the rest of a small cell, which can cost more than on a wide face at this coverage. Only a metal atom that is added, bare or in a complex, may bond to spectators, and not if one of its ligands is their like. Any other bond to one counts as another species, and so as another step. Whether such a layer would form, or last at a process's temperature, isn't tested here. Each reactant and product is at its lowest found, in a cell of its own with the whole layer. But NbBr5* was sought by landing the free molecule, so a lower form may lie behind a barrier. A path may pass through such a form, and the values still count from the given one.", "the_layer_alone_in_rev-vdW-DF2": {"copies_by_their_bonds": {"I to 1 Nb and 1 Si": 6, "I to 1 Si": 2}}, "search": "The learned potential PET-MAD began 18 scans and 40 guesses with the bonds half made, tried tops in 64 further arrangements of the spectators, and refined the lowest. A further search put DFT's top on the clean face among the spectators. DFT tried only the lowest few paths, and a lower one may exist. Moves between sites, of the spectators too, are taken to be faster than the step.", "known_errors": ["Against 15 barriers of small molecules on Ru, Rh, Ir and NiAl, derived from measurements (three are those of functionals that match molecular beams, one of them RPBE), the mean absolute error was 0.41 eV (46% of the mean size) in rev-vdW-DF2, 0.50 (55%) in r²SCAN+rVV10, 0.35 (39%) in optB88-vdW and 0.16 (18%) in RPBE. On average rev-vdW-DF2 put the 7 from the gas 0.56 eV (77%) too low, the 5 splittings on the surface 0.29 eV (31%) too low and the 3 recombinations 0.28 eV (22%) too high. In rev-vdW-DF2, 29 differences between them of over 0.2 eV (0.87 on average) were 58% off, and 86% had the right sign. So rev-vdW-DF2 missed our pass mark (0.2 eV and 25%, with differences under 50% off and 85% right in sign). RPBE met it. Trends between faces are barely tested. No measured case had a halogen, a precursor or a large ligand, or was on Mo or a silicide.", "In all 26 whole reactions that were checked against tabulated enthalpies (of metal halides, carbonyls and RuO₄), all four methods put the way from the gaseous precursor to the film too far uphill, by a mean 1.6 to 1.9 eV a molecule (47% to 57% of the mean size). Their spread doesn't show this error, and how it's shared among the steps is unknown.", "That check is of clean faces. Among spectators only two values were checked, water's binding among O on Ru and CO's barrier to burning among O on Rh (with 0.44 of a layer, against the measured 0.5), and the mean absolute error was 0.18 eV (20% of the mean size) in rev-vdW-DF2, 0.33 (37%) in r²SCAN+rVV10, 0.18 (21%) in optB88-vdW and 0.27 (30%) in RPBE. These are too few for a pass.", "A lower arrangement may exist. A fragment that is no step's reactant has seldom had such a start.", "It found one for 1 of the 2 that had none.", "In 14 random cases with no spin in the narrower cells, VASP's r²SCAN+rVV10 gave the saddles' heights over their two ends within 0.008 eV of this program's on average (1.0% of their mean size), and 0.04 eV at worst."], "outcome": "The top is a saddle that was converged on DFT's forces, with a negative curvature along its mode. DFT relaxations from its two sides gave the structures before and after it. Those could stop at 0.05 eV/Å, so either may be a shelf and no true minimum.", "top_above_the_reactants_eV": {"covered": {"r²SCAN+rVV10": 1.3, "optB88-vdW": 1.58, "RPBE": 2.93}, "clean": {"rev-vdW-DF2": 0.13, "r²SCAN+rVV10": 0.11, "optB88-vdW": 0.13, "RPBE": 0.12}}, "top_above_the_free_molecule_eV": {"covered": {"r²SCAN+rVV10": 0.3, "optB88-vdW": 0.51, "RPBE": 3.18, "signs": "agree"}, "clean": {"rev-vdW-DF2": -2.76, "r²SCAN+rVV10": -2.86, "optB88-vdW": -2.61, "RPBE": -0.96}}, "rise_of_the_top_from_the_clean_face_eV": {"r²SCAN+rVV10": 3.16, "optB88-vdW": 3.12, "RPBE": 4.14, "signs": "agree"}, "entrance": {"about": "A rough estimate of what it costs to get through the layer. PET-MAD pressed the molecule through the layer onto the slab and lifted it off in several ways, and DFT relaxed only the highest point of the lowest one or two, with the height of its centre held and springs that keep its bonds from stretching far, which can raise it. A point whose layer then moved by over 0.8 Å is passed over, so the easiest way in may be lower. It lay 2.6 Å from the slab. That is no saddle, it includes any rearranging of the layer, and the factor has no entropy. In rev-vdW-DF2 it takes 0.9 eV/Å to hold it there, so it's on a steep slope, and the top lies elsewhere. The layer moved by up to 0.3 Å in that relaxation, so a point further in may lie higher.", "above_the_free_molecule_eV": {"r²SCAN+rVV10": 0.15, "optB88-vdW": 0.13, "RPBE": 2.27, "signs": "agree"}, "°C": [200, 300, 400], "log10_Boltzmann_factor": {"rev-vdW-DF2": [-2.5, -2.1, -1.8], "r²SCAN+rVV10": [-1.6, -1.3, -1.1], "optB88-vdW": [-1.4, -1.1, -1.0], "RPBE": [-24.1, -19.9, -17.0], "range": [22.7, 18.8, 16.0], "range_without_RPBE": [1.1, 1.0, 0.8]}}, "rates": {"about": "By transition-state theory, at kT/h over the highest in free energy of the top and the two sides, with no tunnelling, diffusion or count of equivalent paths. Where two fragments meet, a constant is per site, and is to be multiplied by both coverages. The adsorbate's atoms vibrate harmonically on a rigid slab, with imaginary modes and those under 50 cm⁻¹ raised to that, which understates the entropy of what is loosely bound. They leave out the layer's own vibrations and the entropy of its arrangements. The products apart have no energy here, so no rise to them is counted.", "°C": [200, 300, 400], "forward": {"rev-vdW-DF2_zero_point_change_to_the_top_eV": 0.01, "rev-vdW-DF2_prefactor_over_the_top_at_300_°C_per_s": "2.3e+10", "log10_rate_constant_per_s": {"rev-vdW-DF2": [-1.7, 0.4, 1.9], "r²SCAN+rVV10": [-3.6, -1.2, 0.5], "optB88-vdW": [-6.6, -3.6, -1.6], "RPBE": [-21.0, -15.5, -11.7], "range": [19.3, 15.9, 13.6], "range_without_RPBE": [4.9, 4.0, 3.5]}}, "from_the_gas": {"about": "Of an ideal gas that is trapped at every collision, and then either leaves or takes this step, on 15 sites a nm². It assumes a free way to where the path begins, which may be a ready hole in the layer, so the real chance may be orders of magnitude lower, as by the entrance's factor.", "collisions_per_site_and_s_at_10_Pa": [3600.0, 3300.0, 3100.0], "log10_chance_per_collision_if_the_way_in_is_free": {"rev-vdW-DF2": [-9.8, -9.2, -8.7], "r²SCAN+rVV10": [-10.5, -9.7, -9.2], "optB88-vdW": [-12.7, -11.6, -10.7], "RPBE": [-41.1, -35.0, -30.7], "range": [31.3, 25.8, 22.0], "range_without_RPBE": [2.9, 2.4, 2.0]}}}, "in_rev-vdW-DF2": {"apart": {"NbBr5*": "Br to 1 Si"}, "along_the_path": {"before": {"eV_against_the_top_on_the_structures_mesh": -0.18, "parting_Nb1–Br3_Å": 2.88, "bonded": "Nb to 2 Nb and 4 Si; Br to 1 Nb (×2); Br to 1 Si (×2)"}, "top": {"eV_against_the_top_on_the_structures_mesh": 0.0, "parting_Nb1–Br3_Å": 3.9, "bonded": "Nb to 2 Nb and 5 Si; Br to 1 Nb (×2); Br to 1 Si (×2)"}, "after": {"eV_against_the_top_on_the_structures_mesh": 0.0, "parting_Nb1–Br3_Å": 4.02, "bonded": "Nb to 2 Nb and 5 Si; Br to 1 Nb (×2); Br to 1 Si (×2)"}}, "at_the_top": {"bonds_to_the_slab_Å": {"Nb1–Si(s)": [2.49, 2.69, 2.75, 2.92, 3.22], "Nb1–Nb(s)": [3.22, 3.29], "Br2–Nb(s)": [2.64], "Br3–Si(s)": [2.35], "Br5–Nb(s)": [2.7], "Br6–Si(s)": [2.37]}, "own_bonds_Å": {"Nb1–Br2": 2.7, "Nb1–Br4": 2.65, "Nb1–Br5": 2.73, "Nb1–Br6": 2.83}, "bader_charge_e": -1.33, "bader_charges_e": {"Nb1": 1.25, "Br2": -0.45, "Br3": -0.58, "Br4": -0.51, "Br5": -0.49, "Br6": -0.54}, "work_function_eV": {"the_layer_alone": 4.75, "with_it": 5.29}, "wavenumbers_cm-1": "38 62 69 75 85 96 106 111 117 121 139 150 155 166 175 191 199 222", "to_the_nearest_spectators_Å": ["Br5–I(l) 3.44", "Br3–I(l) 3.44", "Br3–I(l) 3.50"], "structure_Å": "Nb1 0.00 0.00 1.09; Br2 -2.55 -0.57 1.79; Br3 -0.35 -3.65 2.43; Br4 -0.02 -0.37 3.72; Br5 0.41 2.58 1.88; Br6 2.65 0.15 2.09; Si(s) 0.02 -0.02 -1.65; Nb(s) 0.82 2.58 -0.78; Nb(s) -2.39 -1.02 -0.80; Si(s) 1.80 -1.40 -0.73; Si(s) 2.80 1.10 -0.07; Si(s) -0.28 -2.56 0.34; Si(s) -1.54 1.43 -0.25; I(l) 1.31 5.85 2.40; I(l) -1.85 -6.31 0.85; I(l) 2.76 -4.03 0.87"}}, "notes": ["NbBr5* is bound differently on the clean face (Nb to 2 Nb and 5 Si; Br to 1 Nb (×2); Br to 1 Si (×2)), so the two faces' values are of unlike states.", "In RPBE the reactant lies above the free molecule at this structure, so barriers and rates from that state mean little there."], "doubts": ["Some of these results are doubtful; see the notes after them."], "notes_on_the_results": {"doubts": ["In rev-vdW-DF2 1 of 6 starts of NbBr5* didn't stay as they were. The lowest of those became NbBr4* + Br*, 1.08 eV above the given state, which may be short-lived.", "In rev-vdW-DF2 1 of 5 starts of NbBr5* on the clean face didn't stay as they were. The lowest of those became NbBr3* + 2 Br*, 0.40 eV below the given state, which may be short-lived.", "On PET-MAD 44 of 112 starts of NbBr5* on the clean face broke up, so it may split as it lands. Its state is only the lowest that stayed whole.", "On a rigid slab the saddle has no imaginary mode, so its lowest one is left out of the rates.", "The top, with the layer, moves an atom of the slab by about 0.95 Å, so it doesn't simply lie on the face as that was cut."]}, "run_times": ["a search for a fragment's layers with the learned potential PET-MAD (103 atoms): 1,825 s on 16 vCPUs (AMD EPYC).", "anneals by molecular dynamics, and relaxations with a learned potential, and not DFT (95 atoms): 102 s on one shared H100.", "relaxations with a learned potential, and not DFT (95 atoms): 1 s on one shared H100.", "rev-vdW-DF2 relaxation of a slab in our DFT code, 5 runs (95 atoms): 98 to 191 s each on 16 vCPUs (AMD EPYC, Intel Xeon).", "rev-vdW-DF2 single point on a slab in our DFT code, with a search for lower electronic states, 3 runs (95 atoms): 45 to 353 s each on 16 vCPUs (AMD EPYC).", "a search for a fragment's poses with the learned potential PET-MAD (93 atoms): 1,424 s on 16 vCPUs (Intel Xeon).", "a search for a step's saddles with the learned potential PET-MAD, 3 runs (93 to 101 atoms): 1,121 to 1,702 s each on 16 vCPUs (AMD EPYC, Intel Xeon).", "a search for a fragment's poses among spectators with the learned potential PET-MAD (101 atoms): 1,245 s on 16 vCPUs (AMD EPYC).", "rev-vdW-DF2 search for a saddle and its ends in our DFT code, with the learned potential PET-MAD choosing the steps, 2 runs (101 atoms): 1,370 to 4,506 s each on 16 vCPUs (Intel Xeon).", "r²SCAN+rVV10 single point on a slab in our DFT code, with a search for lower electronic states, 2 runs (95 to 101 atoms): 211 to 528 s each on 16 vCPUs (AMD EPYC, Intel Xeon).", "optB88-vdW single point on a slab in our DFT code, with a search for lower electronic states, 2 runs (95 to 101 atoms): 63 to 77 s each on 16 vCPUs (AMD EPYC, Intel Xeon).", "RPBE single point on a slab in our DFT code, with a search for lower electronic states, 2 runs (95 to 101 atoms): 79 to 89 s each on 16 vCPUs (Intel Xeon).", "rev-vdW-DF2 single point on a slab in our DFT code, with a search for lower electronic states (101 atoms): 360 s on 32 vCPUs (Intel Xeon).", "rev-vdW-DF2 force constants of an adsorbate by finite differences in our DFT code (101 atoms): 864 s on 16 vCPUs (AMD EPYC)."]}